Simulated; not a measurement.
{"material": "amorphous SiO₂/largely crystalline HfO₂ with an oxide layer of 75% Sn and 25% Sr", "family": "dipole layers between amorphous silica and largely crystalline hafnia", "design": {"dopant": "Sr", "codopant": "Sn", "share": 75}, "added_cations_1e14_per_cm2": {"Sn": 5.44, "Sr": 1.81}, "method": "Learned potentials made this structure. NEP89 quenched the two films, and PET-MAD relaxed them, and then, with every mass set to 25 u, melted the middle of the stack at 5000 K, held it at 3200 K for 4.5 ps, cooled it to 1400 K in 9 ps and then to 100 K, and relaxed it. r²SCAN at 500 eV (PAW, Γ point, dipole correction) then relaxed it for up to 12 steps, towards 0.12 eV/Å. Atoms tagged 0 stayed where the potentials put them, and those tagged 2 moved as one body. The undoped stacks' and crystalline oxides' values were calculated beforehand in the DFT code, with the same PAW files. A threshold shift is the vacuum step of a blank, which is the same stack with a layer of HfO₂, less this stack's.", "check_against_measurements": "This method missed its check: for six elements, differences between mean shifts were 0.32 V off, where 0.25 was allowed and predicting no change gives 0.44. That supports a large change's direction, and not its size. The other quantities are unchecked. No measured shift was compared for Sn. Measured with Sr alone, in other stacks: the most negative of five caps of unknown dose (Kirsch et al., Applied Physics Letters, 2008), whose shifts were 0.25 to 0.6 V in size (Sivasubramani et al., VLSI Symposium 2007).", "limits": "There is no silicon channel, gate metal or fixed charge, and the layer was put at the interface by hand. The potentials have no explicit long-range electrostatics. PET-MAD's energies favour large dipoles more than r²SCAN's do, so it probably exaggerates differences between layers. The slab's free faces can set its gap. The melt's height is fixed by an assumed volume for each oxide, which the added thickness mostly repeats.", "note": "This is one small glass. Its step scatters from glass to glass by 0.6 to 1.2 V, depending on the layer, so only the mean of many is a prediction. A state's shares are as the DFT code divides it among the atoms, and another division would give other shares.", "zero_of_the_shifts": "The blank only adds HfO₂ to HfO₂, which should shift nothing, yet its vacuum step lies 0.26 ± 0.05 V from that of the stack with no layer, for an unknown cause. So the zero of these shifts is unsure by about that much, and those from the blank were mostly more negative than the measured ones.", "threshold_shift_of_all_cells_V": {"mean": -0.288, "standard_error": 0.073, "cells": 123, "mean_from_the_stack_with_no_layer": -0.022}, "r2SCAN": {"vacuum_step_hafnia_less_silica_eV": -1.012, "slab_gap_eV": 2.39, "highest_filled_state_shares": {"Si": 0.01, "O": 0.95, "Hf": 0.01, "Sn": 0.01, "Sr": 0.02}, "lowest_empty_state_shares": {"Si": 0.04, "O": 0.58, "Hf": 0.03, "Sn": 0.35, "Sr": 0.01}, "threshold_shift_V": -0.462, "largest_force_left_eV_per_angstrom": 0.073, "dopants": {"Sn": {"effective_coordination_number": 5.02, "oxygen_bond_angstrom": 2.034, "share_of_its_oxygens_on_Si": 0.3, "share_of_its_oxygens_on_Hf": 0.63}, "Sr": {"effective_coordination_number": 4.81, "oxygen_bond_angstrom": 2.576, "share_of_its_oxygens_on_Si": 0.36, "share_of_its_oxygens_on_Hf": 0.45}}, "Si_O_Si_bridges": 44, "oxygens_on_one_Si": 8, "O_O_bonds": 0}, "structure_from_the_learned_potentials": {"cell_angstrom": [10.5, 10.5, 29.0], "elements": "Si Si O O O O O Si O O Si O O O Si O O O Si O O Si Si O O O O Si O O O O Si O Si O Si O Si O O O O O Si O Si Si Si O O Si Si O O O O O O Si O O O O O Si O Si Si O Si O O O O Hf O Hf Hf Hf O O O O O O Hf Hf Hf O O O Hf Hf Hf O O O O O Hf O O O O Hf Hf O O Hf O Hf O O O Hf Hf O O O Hf Hf O O Hf O Hf Hf O Hf O Hf O O O O O O O O O O O O O O O O O O O O O Sn Sn O O Sn Sr Sn O Sr Sn O O Sn", "tags": "0001110101000000110010010001101100011110110111111000000001011011000101102221221221121121121221121121222211112222121212121211112221221111111122221111111111111111111111", "positions_angstrom": [[7.484, 8.54, 6.155], [7.099, 0.85, 6.143], [1.597, 6.34, 5.812], [5.401, 0.555, 12.065], [5.452, 4.583, 12.098], [0.166, 9.035, 11.731], [4.735, 9.194, 8.821], [2.526, 7.266, 11.11], [6.748, 2.186, 5.277], [0.552, 0.714, 10.823], [2.865, 2.581, 6.28], [6.34, 3.605, 7.387], [8.898, 7.745, 6.201], [1.711, 3.65, 5.843], [1.023, 4.974, 6.454], [5.766, 0.5, 7.043], [2.823, 4.3, 12.294], [8.075, 4.719, 11.824], [5.43, 6.338, 5.918], [4.28, 2.982, 5.639], [6.676, 2.55, 10.942], [6.027, 9.98, 8.293], [9.657, 0.68, 7.973], [9.998, 3.026, 11.306], [5.428, 6.012, 7.533], [2.886, 7.628, 7.769], [1.308, 4.886, 8.056], [3.988, 4.877, 11.376], [1.563, 6.362, 10.216], [9.919, 5.189, 6.262], [6.524, 0.318, 9.587], [0.002, 5.321, 12.623], [6.574, 5.019, 8.17], [10.076, 2.051, 8.768], [5.82, 3.424, 5.846], [1.822, 2.792, 10.091], [5.736, 1.256, 10.645], [2.154, 2.371, 15.841], [1.087, 6.102, 13.563], [6.456, 7.503, 5.488], [4.283, 1.646, 10.009], [9.867, 5.154, 9.973], [7.07, 8.876, 7.703], [1.962, 7.184, 12.658], [6.73, 4.143, 11.168], [6.554, 4.882, 9.747], [9.638, 4.592, 11.47], [4.434, 0.701, 13.386], [9.764, 10.114, 10.799], [3.097, 2.569, 7.879], [2.08, 8.963, 5.683], [1.762, 10.338, 6.513], [2.645, 7.499, 6.164], [8.332, 1.097, 7.163], [2.472, 10.2, 7.957], [7.482, 9.965, 5.343], [10.321, 6.966, 8.213], [3.95, 6.494, 11.185], [4.007, 6.961, 5.475], [0.548, 5.848, 9.127], [9.486, 7.997, 17.376], [2.395, 1.121, 5.759], [9.515, 10.027, 9.161], [3.949, 4.206, 9.89], [0.201, 0.15, 6.843], [9.241, 6.435, 7.091], [7.943, 5.784, 7.783], [0.347, 2.206, 10.209], [3.154, 8.936, 8.691], [2.678, 8.655, 10.253], [3.293, 2.796, 9.444], [5.884, 4.93, 5.19], [5.531, 4.172, 21.793], [5.533, 7.673, 21.786], [8.058, 0.679, 21.987], [0.081, 7.724, 19.585], [8.055, 7.677, 21.984], [4.274, 0.673, 23.37], [5.326, 0.547, 19.738], [9.524, 4.175, 23.382], [2.804, 7.67, 21.977], [5.483, 0.291, 14.553], [4.13, 4.554, 17.919], [0.284, 0.686, 21.789], [6.956, 7.674, 18.214], [1.414, 5.937, 20.141], [4.276, 4.171, 23.376], [7.957, 2.452, 18.58], [2.873, 9.341, 18.324], [5.564, 2.425, 23.75], [6.786, 4.145, 18.34], [0.28, 4.173, 21.799], [9.524, 7.676, 23.371], [7.901, 5.832, 18.176], [0.196, 4.108, 19.573], [3.125, 2.419, 23.805], [3.996, 7.636, 18.139], [9.3, 3.973, 17.891], [0.316, 9.428, 23.733], [0.079, 10.035, 14.73], [1.692, 9.424, 22.266], [0.282, 7.672, 21.789], [2.808, 0.676, 21.98], [3.125, 9.421, 23.791], [7.806, 5.434, 16.163], [0.313, 0.799, 19.607], [5.308, 4.184, 19.694], [1.807, 9.627, 16.51], [8.374, 5.931, 23.804], [9.528, 0.677, 23.374], [5.535, 0.683, 21.791], [1.688, 2.423, 22.279], [9.753, 0.751, 17.761], [5.564, 9.424, 23.738], [9.474, 2.374, 19.891], [6.94, 5.925, 22.276], [3.173, 2.7, 17.676], [8.056, 4.176, 21.996], [1.658, 4.208, 18.168], [3.126, 5.926, 23.802], [5.444, 7.696, 19.695], [6.943, 9.428, 22.274], [1.407, 2.482, 20.202], [9.48, 6.028, 19.44], [0.656, 1.039, 16.252], [6.649, 2.443, 20.196], [4.273, 7.67, 23.366], [1.688, 5.92, 22.278], [8.377, 9.426, 23.802], [2.809, 5.949, 18.611], [0.314, 5.928, 23.75], [6.94, 2.427, 22.281], [4.767, 2.426, 16.48], [1.453, 7.526, 18.024], [6.685, 5.934, 20.078], [4.24, 2.346, 19.412], [4.155, 5.921, 20.076], [6.624, 9.369, 20.181], [9.402, 9.407, 19.604], [1.454, 9.446, 19.94], [8.376, 2.426, 23.81], [5.564, 5.924, 23.742], [0.316, 2.423, 23.753], [2.804, 4.172, 21.993], [1.006, 1.742, 13.289], [4.035, 2.273, 13.625], [6.924, 0.626, 18.448], [0.276, 7.001, 14.648], [4.458, 0.052, 17.746], [1.813, 1.044, 18.118], [7.514, 3.213, 14.104], [1.833, 4.994, 14.529], [8.555, 0.091, 11.671], [5.912, 0.771, 16.46], [1.172, 10.325, 12.906], [4.106, 9.432, 19.991], [10.003, 2.385, 15.389], [2.227, 3.132, 13.88], [8.056, 0.81, 13.836], [0.401, 8.328, 16.033], [3.122, 10.23, 13.236], [5.511, 4.082, 14.805], [8.581, 3.669, 15.704], [7.39, 9.895, 16.215], [7.482, 2.199, 16.586], [8.089, 9.418, 18.033]]}, "structure_after_r2SCAN": {"cell_angstrom": [10.5, 10.5, 29.0], "elements": "Si Si O O O O O Si O O Si O O O Si O O O Si O O Si Si O O O O Si O O O O Si O Si O Si O Si O O O O O Si O Si Si Si O O Si Si O O O O O O Si O O O O O Si O Si Si O Si O O O O Hf O Hf Hf Hf O O O O O O Hf Hf Hf O O O Hf Hf Hf O O O O O Hf O O O O Hf Hf O O Hf O Hf O O O Hf Hf O O O Hf Hf O O Hf O Hf Hf O Hf O Hf O O O O O O O O O O O O O O O O O O O O O Sn Sn O O Sn Sr Sn O Sr Sn O O Sn", "tags": "0001110101000000110010010001101100011110110111111000000001011011000101102221221221121121121221121121222211112222121212121211112221221111111122221111111111111111111111", "positions_angstrom": [[7.484, 8.54, 6.155], [7.099, 0.85, 6.143], [1.597, 6.34, 5.812], [5.412, 0.482, 11.963], [5.385, 4.607, 12.021], [0.051, 8.925, 11.556], [4.735, 9.194, 8.821], [2.506, 7.314, 11.088], [6.748, 2.186, 5.277], [0.438, 0.682, 10.854], [2.865, 2.581, 6.28], [6.34, 3.605, 7.387], [8.898, 7.745, 6.201], [1.711, 3.65, 5.843], [1.023, 4.974, 6.454], [5.766, 0.5, 7.043], [2.717, 4.34, 12.085], [8.094, 4.77, 11.769], [5.43, 6.338, 5.918], [4.28, 2.982, 5.639], [6.724, 2.539, 10.976], [6.027, 9.98, 8.293], [9.657, 0.68, 7.973], [10.065, 3.038, 11.348], [5.428, 6.012, 7.533], [2.886, 7.628, 7.769], [1.308, 4.886, 8.056], [3.953, 4.923, 11.263], [1.56, 6.385, 10.204], [9.919, 5.189, 6.262], [6.562, 0.347, 9.539], [0.005, 5.343, 12.602], [6.574, 5.019, 8.17], [10.076, 2.051, 8.768], [5.82, 3.424, 5.846], [1.853, 2.66, 10.114], [5.78, 1.271, 10.604], [2.014, 2.561, 15.578], [1.093, 6.153, 13.522], [6.456, 7.503, 5.488], [4.347, 1.71, 9.979], [9.898, 5.11, 9.941], [7.07, 8.876, 7.703], [1.924, 7.281, 12.626], [6.727, 4.14, 11.202], [6.548, 4.832, 9.742], [9.654, 4.607, 11.449], [4.261, 0.647, 13.135], [9.656, 10.046, 10.725], [3.097, 2.569, 7.879], [2.08, 8.963, 5.683], [1.762, 10.338, 6.513], [2.645, 7.499, 6.164], [8.332, 1.097, 7.163], [2.472, 10.2, 7.957], [7.482, 9.965, 5.343], [10.321, 6.966, 8.213], [3.932, 6.545, 11.156], [4.007, 6.961, 5.475], [0.558, 5.852, 9.118], [9.203, 8.143, 17.09], [2.395, 1.121, 5.759], [9.485, 9.998, 9.094], [3.899, 4.266, 9.777], [0.201, 0.15, 6.843], [9.241, 6.435, 7.091], [7.943, 5.784, 7.783], [0.34, 2.181, 10.215], [3.154, 8.936, 8.691], [2.647, 8.692, 10.232], [3.303, 2.804, 9.428], [5.884, 4.93, 5.19], [5.307, 4.434, 21.375], [5.309, 7.934, 21.369], [7.834, 0.94, 21.57], [-0.169, 7.951, 19.226], [7.832, 7.938, 21.566], [4.05, 0.934, 22.953], [5.097, 0.811, 19.35], [9.3, 4.436, 22.965], [2.58, 7.931, 21.56], [5.134, 0.233, 14.416], [3.909, 4.813, 17.517], [0.06, 0.947, 21.371], [6.7, 7.928, 17.793], [1.198, 6.204, 19.721], [4.052, 4.432, 22.958], [7.706, 2.778, 18.185], [2.657, 9.631, 17.93], [5.34, 2.686, 23.332], [6.543, 4.453, 17.89], [0.056, 4.434, 21.382], [9.3, 7.937, 22.954], [7.716, 6.126, 17.748], [-0.022, 4.352, 19.162], [2.901, 2.68, 23.387], [3.754, 7.898, 17.73], [9.074, 4.278, 17.501], [0.092, 9.689, 23.316], [-0.237, 10.006, 14.438], [1.469, 9.685, 21.848], [0.058, 7.933, 21.371], [2.584, 0.937, 21.562], [2.902, 9.682, 23.374], [7.578, 5.638, 15.727], [0.1, 1.008, 19.172], [5.097, 4.475, 19.286], [1.686, 9.804, 16.039], [8.151, 6.192, 23.386], [9.304, 0.938, 22.956], [5.311, 0.944, 21.373], [1.465, 2.684, 21.861], [9.628, 0.768, 17.292], [5.34, 9.685, 23.32], [9.268, 2.579, 19.404], [6.716, 6.186, 21.858], [2.942, 2.94, 17.37], [7.832, 4.437, 21.578], [1.439, 4.46, 17.774], [2.902, 6.187, 23.384], [5.207, 7.949, 19.273], [6.719, 9.689, 21.857], [1.195, 2.726, 19.762], [9.235, 6.258, 19.103], [0.5, 1.193, 15.77], [6.436, 2.757, 19.79], [4.049, 7.931, 22.948], [1.464, 6.181, 21.86], [8.153, 9.688, 23.384], [2.588, 6.208, 18.194], [0.091, 6.189, 23.332], [6.716, 2.688, 21.863], [4.59, 2.681, 16.18], [1.19, 7.778, 17.619], [6.467, 6.196, 19.661], [4.029, 2.616, 19.078], [3.928, 6.19, 19.662], [6.424, 9.622, 19.737], [9.179, 9.648, 19.27], [1.239, 9.672, 19.537], [8.153, 2.687, 23.392], [5.34, 6.186, 23.325], [0.092, 2.684, 23.335], [2.581, 4.433, 21.576], [1.009, 1.538, 13.492], [3.873, 2.222, 13.262], [6.718, 0.924, 18.089], [0.261, 6.983, 14.624], [4.247, 0.328, 17.406], [1.627, 1.216, 17.73], [7.197, 3.341, 13.786], [1.969, 5.062, 14.368], [8.442, 0.036, 11.568], [5.705, 1.02, 16.14], [1.045, 10.198, 12.758], [3.892, 9.684, 19.604], [9.857, 2.656, 15.033], [2.165, 3.165, 13.644], [7.782, 0.845, 13.628], [0.205, 8.481, 15.83], [3.012, 10.135, 12.824], [5.338, 4.474, 14.738], [8.379, 3.872, 15.278], [7.192, 10.141, 15.893], [7.32, 2.417, 16.22], [7.873, 9.681, 17.704]]}, "run_times": ["melt and quench of 2 cells with the learned potential PET-MAD, 64 runs (166 atoms): 2,169 to 5,450 s each on 4 vCPUs (AMD EPYC, Intel Xeon).", "r²SCAN relaxation, 127 runs (166 atoms): 110 to 1,096 s each on 16 vCPUs (AMD EPYC, Intel Xeon).", "HSE06 single point, 4 runs (166 atoms): 696 to 1,161 s each on 16 vCPUs (Intel Xeon)."]}